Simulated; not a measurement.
{"formula": "CaYMg2", "space_group": "P4/mmm", "property": "electric field gradients and quadrupole couplings", "method": {"name": "r²SCAN", "program": "dft", "known_error": "In our tests on 74 crystals, none a known magnet or with a U, 83 quadrupole couplings lay typically 10% from the measured ones, but small ones can be far off, and in four salts with nearly degenerate d orbitals Fe's Mössbauer splittings were mostly 1.6 to 3 times too large."}, "notes": ["The gradients are for atoms at rest. Vzz is the tensor's principal value of largest size. A coupling is the size of eQVzz/h, for the isotope's tabulated quadrupole moment Q (Stone, IAEA, INDC(NDS)-0833, 2021).", "The gradients are those of the magnetic state, whose order, uneven filling of the orbitals or slight distortion can give a site a gradient or an asymmetry that the structure's symmetry forbids. Where it makes a site's atoms differ, the largest is given. An NQR line leaves out the hyperfine field of that order, which would split it."], "caution": "Some of these results are doubtful; see the notes after them.", "values": {"sites": {"Ca": {"Vzz_1e21_V_per_m2": -0.88, "asymmetry": 0.0, "isotope": "43Ca", "quadrupole_coupling_size_MHz": 0.873, "highest_NQR_line_MHz": 0.187}, "Y": {"Vzz_1e21_V_per_m2": 3.69, "asymmetry": 0.0}, "Mg": {"Vzz_1e21_V_per_m2": 0.1, "asymmetry": 0.0, "Vzz_axis": "along c (towards a neighbouring Mg)", "isotope": "25Mg", "quadrupole_coupling_size_MHz": 0.47, "highest_NQR_line_MHz": 0.141}}}, "structure": {"cell": {"a": 3.894, "c": 7.761}, "sites": [["Ca", "1a", 0, 0, 0], ["Y", "1b", 0, 0, 0.5], ["Mg", "2h", 0.5, 0.5, 0.2648]], "relaxed_in": "r²SCAN", "starting_structure": "a calculated one from the Alexandria database"}, "ground_state": {"method": "r²SCAN", "program": "dft", "energy_above_hull_meV_per_atom": 13, "magnetic_order": "ferromagnetic", "kind_of_order_is_decided_in_this_method": false}, "notes_on_the_results": {"notes": ["At Ca and Y, a coarser mesh of k-points may change the gradient by up to a quarter, or by 0.04 × 10²¹ V/m² where it is small.", "The remaining notes are on the crystal's structure and ground state.", "The magnetic order is undecided, since the lowest states are too close to rank with confidence. DFT often gives a metal weak moments that the real one lacks, so this one's may not be real."]}, "run_times": {"this_property": ["r²SCAN single point with electric field gradients, 2 runs (4 atoms, spin-polarised): 24 s (3,388 k-points) and 68 s (8,712 k-points) on 16 vCPUs (AMD EPYC)."]}}